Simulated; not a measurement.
{"formula": "Y3Pd2Sn4", "space_group": "C2/m", "property": "Mössbauer parameters", "of": {"nucleus": "119Sn"}, "method": {"name": "r²SCAN", "program": "dft", "known_error": "In our tests its isomer shifts missed 27 measured ones by 0.12 mm/s on average, and its splittings were typically a quarter off, and too large for tin(II)."}, "notes": ["The parameters are for atoms at rest. Velocities are for the γ ray of 23.87 keV. The splitting has the sign of eQVzz, for the excited level's tabulated quadrupole moment Q of −132 mb (Stone, IAEA, INDC(NDS)-0833, 2021). A site's number counts its element's sites in the structure's order.", "The isomer shift is against CaSnO₃ or SnO₂, from the density at the nucleus by a straight line that is fitted to the measured shifts of 27 sites. How well it ranks similar crystals hasn't been tested.", "Spin–orbit coupling is left out, which can move the gradients at and beside Sn. In our tests it moved some heavy elements' by next to nothing, and Bi's in Bi₂Se₃ by over half.", "Where the asymmetry is near 1, the signs and Vzz's axis say little."], "caution": "The crystal's structure or ground state is in some doubt; see the notes after the results.", "structure": {"cell": {"a": 11.275, "b": 4.735, "c": 8.702, "beta": 111.74}, "sites": [["Y", "2a", 0, 0, 0], ["Y", "4i", 0.328, 0, 0.3466], ["Pd", "4i", 0.4485, 0, 0.7628], ["Sn", "4i", 0.0663, 0, 0.3917], ["Sn", "4i", 0.3087, 0, 0.96]], "relaxed_in": "r²SCAN", "starting_structure": "a guess, made by putting other elements into a known structure and scaling its cell"}, "values": {"sites": {"Sn1": {"isomer_shift_mm_per_s": 1.76, "quadrupole_splitting_mm_per_s": -0.8, "Vzz_1e21_V_per_m2": 8.73, "asymmetry": 0.84, "Vzz_axis": "at 74° to its shortest bond (to Pd)"}, "Sn2": {"isomer_shift_mm_per_s": 1.91, "quadrupole_splitting_mm_per_s": 0.89, "Vzz_1e21_V_per_m2": -10.1, "asymmetry": 0.63, "Vzz_axis": "at 44° to its shortest bond (to Pd)"}}, "mean_isomer_shift_mm_per_s": 1.84}, "ground_state": {"method": "r²SCAN", "program": "dft", "energy_above_hull_meV_per_atom": 75, "magnetic_order": "none"}, "notes_on_the_results": {"notes": ["By Löwdin's projections, Sn1's valence shell holds 1.34 s and 3.10 p electrons, of which the p orbital along the axis of Vzz holds 0.93 electrons, and the two across it 1.09 each on average; Sn2's valence shell holds 1.37 s and 2.90 p electrons, of which the p orbital along the axis of Vzz holds 1.09 electrons, and the two across it 0.90 each on average. These counts move charge from anions to cations, so they compare only between sites with like neighbours, and to about 0.03 electron. In our tests an imbalance of under 0.2 electron followed the gradient poorly. In a few test crystals an s electron was worth about +3.6 mm/s of shift, and a p electron −0.4.", "The remaining notes are on the crystal's structure and ground state.", "The crystal's relaxation moved far from the starting structure."]}, "run_times": {"this_property": ["r²SCAN single point with electric field gradients, 2 runs (9 atoms): 32 s (972 k-points) and 52 s (1,920 k-points) on 16 vCPUs (Intel Xeon).", "r²SCAN single point (9 atoms, 480 k-points): 26 s on 16 vCPUs (Intel Xeon).", "Together these used 29 vCPU-minutes."]}}